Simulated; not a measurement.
{"formula": "Pt6Cu5Ga", "space_group": "Immm", "property": "optical response and colour of a metal", "method": {"name": "r²SCAN", "program": "dft", "known_error": "In our tests on 21 metals, its reflectance near 633 nm missed the measured one by 4 percentage points in the median, but by 19 to 28 in copper, TiN and AuAl₂, and in an earlier test by 38 in VN."}, "notes": ["The spectrum is that of independent particles, without local fields or spin–orbit coupling. The free electrons' damping isn't calculated, but taken as 0.1 eV. The transitions between bands are smeared by 0.1 eV, and their lifetimes, which would smooth peaks and dips, are left out.", "A reflectance is a flat surface's at normal incidence, and the colour is that of its mirror reflection in daylight. They and ε are means over polarisations. The film is free-standing and has that mean ε, and the sunlight is AM1.5G. The sphere is far smaller than the wavelength, and a value for a range is a mean over photon energy.", "r²SCAN puts the filled d bands of Cu too high, so any transitions from them begin too low, in a true metal by some tenths of an eV.", "The lowest plasmon is taken as the first energy at which ε₁ rises through zero with an ε₂ under 2, or under 5 if that zero is sharp."], "values": {"unscreened_plasma_energy_of_free_electrons_eV": 6.15, "least_unscreened_plasma_energy_over_polarisations_eV": 5.91, "polarisation_of_plasmon_and_onset": "none, as they are those of the mean ε", "lowest_plasmon_eV": null, "interband_onset_eV": null, "reflectance_percent": {"450 nm": 54, "550 nm": 55, "633 nm": 58, "650 nm": 60}, "permittivity_at_633_nm": {"ε1": -5.6, "ε2": 16}, "interband_ε2": {"0.5 eV": 46, "0.75 eV": 35, "1 eV": 28, "1.25 eV": 24, "1.5 eV": 19, "2 eV": 15, "3 eV": 14, "5 eV": 5.4}, "plasmonic_quality_−ε1/ε2_at_633_nm": 0.36, "colour_CIELAB": {"L*": 79, "a*": 2, "b*": 1, "C*": 2}, "sunlight_absorbed_by_an_opaque_piece_percent": 33, "daylight_through_a_10_nm_film_percent": 27, "width_of_hyperbolic_range_eV": 0.0, "absorption_of_a_small_sphere_in_water_um2_per_um3": {"400 to 700 nm": 17, "700 to 1350 nm": 4.9}, "mean_interband_ε2_from_800_to_2500_nm": 29}, "structure": {"cell": {"a": 3.955, "b": 6.984, "c": 11.824}, "sites": [["Pt", "4g", 0, 0.2563, 0], ["Pt", "8l", 0, 0.2465, 0.3336], ["Cu", "2b", 0, 0.5, 0.5], ["Cu", "4i", 0, 0, 0.1643], ["Cu", "4j", 0.5, 0, 0.3265], ["Ga", "2c", 0.5, 0.5, 0]], "relaxed_in": "r²SCAN", "starting_structure": "a calculated one from the Alexandria database"}, "ground_state": {"method": "r²SCAN", "program": "dft", "energy_above_hull_meV_per_atom": 6, "magnetic_order": "none"}, "notes_on_the_results": {"notes": ["The free electrons' plasma energy is 6.15 eV (6.3 along a, 6.2 along b and 5.9 along c). The mean ε₁ first rises through zero at 5.16 eV, but with an ε₂ of 5.4 that is too damped to count as a plasmon. The mean ε has no plasmon up to 24 eV.", "The mean ε₂ of the transitions between bands is already over 1 at 0.3 eV, the lowest energy that is looked at, so no onset is given.", "At 633 nm, by axis, ε is −3.9 + 16i along a, −9.8 + 15i along b and −3.1 + 16i along c. Depending on the polarisation, it reflects 55% along a, 65% along b and 54% along c, a contrast of 11 points.", "The absorption of a small sphere of it in water has no strong, clear peak between 0.5 and 5 eV, but rises to 73 μm² per μm³ by 5 eV. The sphere's plasmon needs ε₁ near −3.5 and a small ε₂.", "From 5.85 eV to 6.59 eV, ε₁ is negative for one polarisation and positive for another, and that is the widest of several such stretches. But to count as hyperbolic it has to be larger in size than ε₂ in both, and no such range is 0.05 eV wide. Within that stretch it comes nearest at 6.04 eV, where ε is −0.34 + 5.5i along a, 1.3 + 5.3i along b and −0.12 + 5.8i along c."]}, "run_times": {"this_property": ["r²SCAN single point with independent-particle optics (12 atoms, 432 k-points, 193 bands, k·p interpolation between the k-points): 4.9 min on 4 vCPUs (AMD EPYC)."]}}